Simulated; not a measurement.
{"formula": "Sc4SiCSb", "space_group": "Cmcm", "property": "orbital make-up of the electronic states", "method": {"name": "r²SCAN, with Löwdin's projections of the states", "program": "our DFT code", "known_error": "In our tests on 61 crystals, our DFT code and VASP agreed within 0.05 eV on a centre and 1 point on a share nine times in ten, but another choice of orbitals often changes a share by 10 to 60% of itself, and typically moves a centre by 0.1 eV, or by 0.3 for an early metal's d and 0.7 for a metal's p."}, "notes": ["Our DFT code projects the states on free atoms' orbitals, made orthogonal by Löwdin's method, and our own script averages over energy, so counts and shares are approximate.", "A shell's centre is the mean energy of the middle 80% of its filled states, over all its element's atoms, and its marks are the means around their 10% and 90% points. Its count includes its share of the bonds, so a formally empty shell has one too.", "Energies are from the Fermi level, and states are counted down to −17 eV. A shell may have gaps between its marks, so its centre is a mean and needn't be a level. Weight in a distant band can pull a mark far out, and the centre too.", "Densities of states are of both spins, and are converged to about 5%, except beside narrow peaks and in dips. Those at the Fermi level are averaged over about 0.1 eV, so beside a steep edge they take in its tail.", "The rest of the states lies in shells that aren't named, such as most elements' outer s, or in no orbital, as between the atoms. Most metals' empty p shells aren't projected on, so their neighbours' counts and shares take in part of that weight.", "The d shell of Sc is wide enough to take in part of the neighbours' states, so its weight in the filled states and at the Fermi level can be too high.", "These states are calculated without spin–orbit coupling, which would split Sb 5p."], "structure": {"cell": {"a": 6.2, "b": 14.437, "c": 6.211}, "sites": [["Sc", "4c", 0, 0.0864, 0.25], ["Sc", "4c", 0, 0.4037, 0.25], ["Sc", "8d", 0.25, 0.25, 0], ["Si", "4c", 0, 0.8874, 0.25], ["C", "4c", 0, 0.2467, 0.25], ["Sb", "4c", 0, 0.6038, 0.25]], "relaxed_in": "r²SCAN", "starting_structure": "a calculated one from the Alexandria database"}, "values": {"filled_shells": {"Sc 3d": {"electrons_per_atom": 1.8, "centre_eV": -2.68, "lower_mark_eV": null, "upper_mark_eV": -0.5}, "Si 3p": {"electrons_per_atom": 3.5, "centre_eV": -2.29, "lower_mark_eV": -4.1, "upper_mark_eV": -1.5}, "C 2p": {"electrons_per_atom": 3.5, "centre_eV": -3.17, "lower_mark_eV": -4.6, "upper_mark_eV": -2.0}, "Sb 5s": {"electrons_per_atom": 1.6, "centre_eV": -10.28, "lower_mark_eV": -10.7, "upper_mark_eV": -8.9}, "Sb 5p": {"electrons_per_atom": 4.0, "centre_eV": -3.49, "lower_mark_eV": -4.7, "upper_mark_eV": -2.2}}, "states_at_the_fermi_level_per_eV_per_atom": 0.69, "mean_states_per_eV_per_atom_in_ranges_from_the_fermi_level": {"−1.5 to 0 eV": 0.19, "−0.3 to 0 eV": 0.43, "0 to 0.3 eV": 0.9, "0 to 1.5 eV": 1.02}, "shares_at_the_fermi_level_percent": {"Sc 3d": 90, "Si 3p": 2, "C 2p": 1, "Sb 5p": 1, "the rest": 6}, "states_at_the_fermi_level_per_eV_per_atom_of_its_element": {"Sc 3d": 1.08, "Si 3p": 0.094, "C 2p": 0.049, "Sb 5s": 0.007, "Sb 5p": 0.048}}, "ground_state": {"method": "r²SCAN", "program": "our DFT code", "energy_above_hull_meV_per_atom": 27, "magnetic_order": "none"}, "notes_on_the_results": {"notes": ["Part of Sc 3d lies far down, among the s bands, which pull its lower mark down to −7.1 eV, so that isn't given as a value.", "Within 1.5 eV of the Fermi level the density of states, per eV and atom and averaged over about 0.1 eV, is highest (2.00) at +1.35 eV. Within 1.5 eV of the Fermi level it is lowest (0.043) at −0.60 eV."]}, "run_times": {"this_property": ["Our DFT code, r²SCAN single point with density of states (14 atoms, 6×6×6 k-mesh, 1,584-point k-mesh for the density of states): 44 s on 16 vCPUs (AMD EPYC)."]}}